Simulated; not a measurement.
{"formula": "YCoSi3", "space_group": "Cmmm", "property": "Bader charges", "method": {"name": "r²SCAN, with Bader's analysis of the density", "program": "our DFT code", "known_error": "In our tests on over 100 crystals, our DFT code's and VASP's mean charges of an element differed by 0.01 e in the median, and by about 0.3 e at most, in perchlorates, where our DFT code's match a calculation with all the electrons."}, "notes": ["Sites are numbered by element in the order of the structure's list, and are given only where an element's atoms differ by 0.05 e or more.", "A Bader charge is not an oxidation state: in a salt it's usually smaller, and in an alloy it also counts how the atoms share the space.", "Our own script averages the atoms' charges, and gives any maximum of the density on a bond between two like atoms of a non-metal or metalloid to those atoms.", "Electrons between the atoms, as in an electride, count as an atom's unless the density has a maximum there.", "The remaining notes are on the crystal's structure and ground state.", "r²SCAN puts the magnetic metals Cr, Fe and Co too low in energy beside many of their compounds, so one that has been made can seem unstable, most of all where that element is among its competing phases."], "structure": {"cell": {"a": 3.921, "b": 20.921, "c": 3.962}, "sites": [["Y", "4i", 0, 0.1689, 0], ["Co", "4j", 0, 0.3915, 0.5], ["Si", "4i", 0, 0.4436, 0], ["Si", "4j", 0, 0.0565, 0.5], ["Si", "4j", 0, 0.2846, 0.5]], "relaxed_in": "r²SCAN", "starting_structure": "a calculated one from the Open Quantum Materials Database"}, "values": {"mean_charges_e": {"Y": 1.68, "Co": -1.08, "Si": -0.2}, "charges_of_unlike_sites_e": {"Si1": 0.09, "Si2": 0.13, "Si3": -0.82}, "mean_basin_volumes_Å3": {"Y": 14.4, "Co": 15.1, "Si": 17.2}}, "ground_state": {"method": "r²SCAN", "program": "our DFT code", "energy_above_hull_meV_per_atom": 9, "magnetic_order": "none"}, "run_times": {"this_property": ["Our DFT code, r²SCAN single point with Bader charges (10 atoms, 560 k-points): 43 s on 4 vCPUs (AMD EPYC)."]}}